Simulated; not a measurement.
{"formula": "Ca2Zr3O8", "space_group": "C2/m", "property": "point defect", "of": {"defect": "Zr on Ca's site"}, "method": {"name": "HSE06 supercell at one k-point, with the atoms held where r²SCAN left them after a search in PBEsol, and corrected for its size", "program": "VASP 6.6.1, with our DFT code for the band gap and the permittivities, and pydefect 0.10.1 for the correction"}, "notes": ["Charges from +2 to 0 were calculated, in a supercell of 65 atoms whose images lie 9.7 Å apart. There, at one mean-value k-point, away from Γ, VASP relaxed ten defect structures with PBEsol, and then, with r²SCAN, the best at each charge that the defect held. A relaxation stops, often at its first step in the second functional, once it is predicted to gain under 4 meV more in the first or 8 meV in the second, and that gain is counted. One that runs out of steps may have up to 50 meV left. The size correction (after Kumagai and Oba) uses a static permittivity of 10.7 to 19.2 by axis.", "Where Zr has a partly filled d or f shell, its levels are less sure, since its structures and spins come from semilocal functionals, and a hybrid too can misplace such a shell.", "Each charge's spin was chosen at a k-point that splits degenerate levels, and in PBEsol unless another came close there, so a higher one may be the true one. Only the nearest neighbours are listed, so longer bonds may be left out.", "The remaining notes are on the crystal's structure and ground state.", "The gap in r²SCAN is typically 20 to 30% too narrow, by our tests."], "caution": "Some of these results are doubtful; see the notes after them.", "structure": {"cell": {"a": 11.301, "b": 6.514, "c": 5.422, "beta": 111.2}, "sites": [["Ca", "4i", 0.2799, 0, 0.849], ["Zr", "2a", 0, 0, 0], ["Zr", "4h", 0, 0.2639, 0.5], ["O", "4i", 0.1017, 0, 0.4138], ["O", "4i", 0.3968, 0, 0.5687], ["O", "8j", 0.1109, 0.2185, 0.8974]], "relaxed_in": "r²SCAN", "starting_structure": "a calculated one from the Open Quantum Materials Database"}, "values": {"host_band_gap_eV": 5.39, "stable_charges": null, "transition_levels": [{"charges": "+2/+1", "above_valence_band_eV": null, "below_conduction_band_eV": null}, {"charges": "+1/0", "above_valence_band_eV": null, "below_conduction_band_eV": null}]}, "ground_state": {"method": "r²SCAN", "program": "our DFT code", "energy_above_hull_meV_per_atom": 59, "magnetic_order": "none"}, "notes_on_the_results": {"notes": ["VASP then ran HSE06 on two of the defect's structures and on the perfect cell, with the atoms held. Those are the states that were stable in r²SCAN or might become so, with any other spin that lay lowest in PBEsol but that neither of the two could hold, and the hybrid hasn't tested any other charge. The valence-band top is the perfect cell's highest level, moved by r²SCAN's step from its k-point to the true top, and the gap of 5.4 eV is HSE06's by our DFT code.", "As the Fermi level rises through the gap, the defect's charge seems to go from +2 to +1, then 0. (+2/+1) isn't settled: at a charge of +1, the study in r²SCAN, with self-interaction taken out, traps its electron, and the hybrid binds it less than that study does, and by under 0.6 eV if at all, on a structure from that study. (+1/0) isn't settled: at a charge of +1, the study in r²SCAN, with self-interaction taken out, traps its electron, and the hybrid binds it less than that study does, and by under 0.6 eV if at all, on a structure from that study. It isn't known whether the defect can turn negative.", "Counting from the valence-band top, the study from r²SCAN's energies, in the same gap, has (+2/+1) at 4.55 eV; (+1/0) not settled. That study's energy at a charge of +1 isn't plain r²SCAN's, whose self-interaction tends to spread a carrier. The trapped electron's energy is taken from its orbital, as calculated in the same structure without that carrier.", "At a charge of +2, it has 6 O at 2.12 to 2.31 Å, where Ca had 6 O at 2.35 to 2.49 Å.", "With self-interaction taken out, the study in r²SCAN traps an electron 0.85 eV from the conduction-band bottom, at a charge of +1. Methods can differ by half an eV or more on such a carrier, even on one structure.", "These further numbers aren't settled. A state at a charge of +1 isn't counted, since a carrier is bound less than in r²SCAN with its self-interaction taken out. If it is counted, then by HSE06's own states, at +2 and +1, (+2/+1) lies 0.42 eV below the conduction-band bottom.", "HSE06 often makes so wide a gap too narrow, by a few tenths of an eV or, in the widest, by over 2 eV, so levels may lie further from one edge or both than is given, and one just inside the true gap may be missed.", "The remaining notes are on the crystal's structure and ground state.", "Learned potentials relaxed some other structures of this formula and put them higher, and DFT didn't calculate them, so one may still be lower."], "on_the_method": {"known_error": "This sort of defect wasn't checked systematically, but donors' levels deeper than 0.1 eV were 0.3 eV from measured ones on average, and anion vacancies' 0.5 eV."}}, "run_times": {"this_property": ["Our DFT code, r²SCAN single point (13 atoms, 60 k-points): 6 s on 4 vCPUs (Intel Xeon Platinum 8488C).", "Our DFT code, HSE06 single point with band energies (13 atoms, 30 k-points, bands at 6 k-points): 40 s on 16 vCPUs (AMD EPYC).", "Our DFT code, r²SCAN single point with band energies (13 atoms, 135 k-points, bands at 4 k-points): 13 s on 4 vCPUs (Intel Xeon 6975P-C).", "Our DFT code, r²SCAN DFPT Γ-point phonons, permittivity and Born charges with their ground state (13 atoms, 60 k-points, further k-points of its own for the field's response): 16 s on 16 vCPUs (AMD EPYC).", "pydefect, finite-size charge corrections, 14 runs: 1 to 4 s each on 4 vCPUs, summing to 36 s.", "Its runs, timed or not, include those on the perfect crystal, and the semilocal search for the defect's structures."]}}